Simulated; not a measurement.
{"formula": "Cu2CdGeTe3Se", "space_group": "Cm", "property": "electronic permittivity and Born charges", "method": {"name": "HSE06 perturbation theory, with the ions held, on the structure from r²SCAN+rVV10", "program": "dft", "known_error": "In our tests of HSE06 on 19 crystals without moments, the electronic permittivity was typically 2% from the measured one, and at worst 35% too low."}, "notes": ["The structure's stability wasn't tested in HSE06.", "The remaining notes are on the crystal's structure and ground state.", "r²SCAN+rVV10 puts Cu's and Ag's filled d levels too high, so such a compound's gap is typically 0.6 to 1.1 eV too narrow, and can close.", "With spin–orbit coupling a gap in r²SCAN+rVV10 is usually too narrow, so it needn't be nearer the real one than the gap without."], "caution": "Some of these results are doubtful; see the notes after them.", "structure": {"cell": {"a": 8.552, "b": 8.569, "c": 7.204, "beta": 125.82}, "sites": [["Cu", "4b", 0, 0.2371, 0], ["Cd", "2a", 0.4844, 0, 0.4763], ["Ge", "2a", 0.0068, 0, 0.4819], ["Te", "2a", 0.628, 0, 0.2081], ["Te", "4b", 0.1345, 0.2369, 0.7635], ["Se", "2a", 0.0988, 0, 0.2198]], "relaxed_in": "r²SCAN+rVV10", "starting_structure": "a calculated one from the Open Quantum Materials Database"}, "values": {"electronic_permittivity": null, "refractive_index": null, "principal_refractive_indices": null, "birefringence": null, "reflectance_below_the_gap": null, "electronic_polarisability_Å3_per_formula_unit": null, "electronic_permittivity_tensor": null, "born_charges_e": null}, "ground_state": {"method": "r²SCAN+rVV10", "program": "dft", "energy_above_hull_meV_per_atom": 25, "magnetic_order": "none"}, "notes_on_the_results": {"notes": ["The numbers that follow are only as calculated, and are too unsure to count as results. The response to a field didn't converge with the k-points of our usual mesh, and no finer one was run.", "Electronic permittivity ε∞, with the ions held: 9.31 along b, and from 8.91 to 9.92 in the plane of a and c, with a mean of 9.38. Well below the gap and above the vibrations, the mean gives a refractive index of 3.062, and the birefringence is 0.164.", "Born charges in e, as means over directions: Cu +0.85, Cd +2.41 (principal values +2.05, +2.52 and +2.65), Ge +2.34 (principal values +2.15, +2.27 and +2.60), Te1 −1.45 (principal values −2.19, −1.12 and −1.05), Te2 −1.46 (principal values −2.19, −1.33 and −0.86), Se −2.07 (principal values −2.74, −1.91 and −1.57).", "Where the gap without exact exchange is narrow or closed, as it is here, HSE06's electronic permittivity can be far off.", "Spin–orbit coupling closes the gap in r²SCAN+rVV10, so these values, which leave it out, may be far off."]}, "run_times": {"this_property": ["HSE06 single point (8 atoms, 36 k-points): 30 s on 16 vCPUs (AMD EPYC).", "HSE06 DFPT permittivity and Born charges with their ground state (8 atoms, 36 k-points): 22 min on 16 vCPUs (AMD EPYC).", "Together these used 5.9 vCPU-hours."]}}